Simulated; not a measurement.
{"title": "A matched pair for the selective deposition of Mo: Mo(CO)₆, with Si(nBu)(OH)₃ as the inhibitor, on Mo(110) and on Si₃N₄", "precursor": "Mo(CO)₆ [hexacarbonylmolybdenum]", "inhibitor": "Si(nBu)(OH)₃ [butyltrihydroxysilane]", "co-reactant": "H₂ [hydrogen]", "series": ["Selective deposition: Mo(CO)₆ [hexacarbonylmolybdenum], after each inhibitor, on two surfaces. The first is bare Mo(110), and the second is amorphous Si₃N₄ with 4.3 NH₂ and 4.3 NH per nm²"], "method": "Plane-wave PAW DFT, on periodic slabs. Learned potentials quenched any glass and proposed the poses and paths, and r²SCAN+rVV10 refined the lowest, so it gives the structures, bond lengths and charges. The other functionals' energies are single points on those structures, with hybrids only where the slab has a gap. A lower pose or path may exist, and only a few sorts of first reaction were searched. On a layer those were up to three sorts at what is left of the surface, and one attack on the inhibitor.", "known_errors": "Such calculations failed our test of whether they predict a measured selectivity. A kinetic rule, which we fixed beforehand, turned their energies into a call of growth on one surface, on the other, or with no selectivity. It was right for 22 of 50 published cases (44%), where always saying “no selectivity” is right for 25. Of the 25 selective cases it got 6 and had 3 backwards, and it called 9 of the other 25 selective. Where all the functionals agreed it was right for 19 of 38. On 24 further cases it got 11, as does that same guess. This tests the slabs, the energies and that rule together, and says nothing of any one energy's accuracy. The simpler comparisons of rates that are given here weren't tested themselves, and neither they nor the methods' agreement should be read as a forecast of whether or where a film grows. Each surface is one small, ideal patch, which is taken to stay as it is. A rate is that of the most reactive site that was found, however scarce, so a face with few such sites can seem as reactive as one with many. Steps, grain boundaries, dirt, later reactions, the precursor's decomposition in the gas and the growth of nuclei are left out, so a ratio of first steps' rates isn't a film's selectivity. This method's transition states missed our check against measurements: r²SCAN+rVV10 put 18 of 19, mostly of small molecules on silicon and metals, lower against the gas than experiments do, and was off by 0.38 eV on average (76% of their mean size, or 3.7 decades in a rate at 250 °C), and rev-vdW-DF2 by 0.30 eV (59%). A second check judged r²SCAN+rVV10's mean errors by pass marks that we fixed beforehand. Its measurements are mostly of small molecules, and its desorptions mostly of weakly bound ones, near 200 K. The 55 free-energy barriers to desorption from metals were 22% off, mostly too high, which passes, but is no better than guessing one value for all (rev-vdW-DF2 was 30% off, mostly too low, and misses). Without Au and Ag r²SCAN+rVV10's error is 32%, which would miss. The 31 on bare oxides and graphite were 18% off, which passes (rev-vdW-DF2 was 29% off, and misses). The 20 prefactors of desorption were 1.5 decades off, mostly too high, which only just passes, but is no better than guessing one value for all. The 16 free-energy barriers to a first reaction on metals were 26% off, mostly too low, which misses (rev-vdW-DF2 was 26% off, mostly too low, and misses). The 14 free-energy barriers to a layer's decomposition on metals were 51% off, mostly too high, which misses, and is no better than guessing one value for all (rev-vdW-DF2 was 50% off, and misses). The worst was four times too high, in a perfect layer that left its fragments no free site, and 3 more layers gave no value. The 10 chances that a precursor reacts at a collision were 4.2 decades off, too high in 8, which misses, and is no better than guessing one value for all (rev-vdW-DF2 was 4.0 decades off, too high in 8, and misses). About half of those references are our estimates from the dose that saturates a face, whereas the calculation is for its best site. The 12 chances that H₂ or CH₄ reacts at a collision with a metal were 1.6 decades off, too high in 12, which passes (rev-vdW-DF2 was 1.0 decades off, too high in 10, and passes). The 43 full layers' densities were 27% off, which misses. On metals the outcome was right for 42 of 43 molecules that react on heating, and 18 of 27 that leave whole, which misses. Another 5 of its slowest cases hadn't ended. No rate was checked for a precursor of Mo, Ru or Hf, on a native oxide, or for any precursor on a layer. The Si₃N₄ slab isn't in its lowest form. The values here count from the slab as it was prepared, unless they say otherwise.", "definitions": "Energies are electronic ones, in eV, with no zero-point term. A binding energy, a top and a reaction energy count from the surface and the molecule apart, and are negative where they lie lower. A reaction's top is its highest saddle, or what stands in for one, and its products may lie higher still. Its barrier is that top above the whole molecule's bound state, as it's given. No barrier was searched between that state and the gas or a path's start, so the desorption barrier is taken as the binding's size. A reaction's values are those of the site where its path was followed, and its product may lie lower at another. A table of the fastest reaction's rates takes each method's own fastest at each temperature. But on a layer each reaction's way in from the gas was followed too, and gives the top where it's the harder step. A layer's loss counts from the intact layer, with any co-reactant apart. It's that of one of the better-held molecules, so a weaker one may go sooner, and the last ones later. A method that has no value for it is given r²SCAN+rVV10's in the fates. Those and the uptakes are a freshly dosed layer's, before any co-reactant. A star marks what is bound to the surface, and ·H a molecule or ligand that has taken up a hydrogen.", "rates": {"about": "Rates are by transition-state theory, from each named method's energies on r²SCAN+rVV10's structures, with a value for each temperature. The spread is the range of the methods' logarithms. rev-vdW-DF2 and optB88-vdW are close kin, so their agreement shows little. Gases are ideal, with their translation, rigid rotation, symmetry number and spin. Calculated vibrations are r²SCAN+rVV10's harmonic ones, of the whole molecule and of the surface's light atoms that it engages. A small imaginary one counts as real, and any under 50 cm⁻¹ is raised to that. Vibrations from the clean face are r²SCAN+rVV10's harmonic ones for the same sort of state without the inhibitor, so they leave out any entropy that crowding takes. Estimated vibrations come from a rule of ours, which turns a gas's rigid motions into soft vibrations and is fitted to calculated ones, so their prefactors are only typical ones. On 919 calculated states, most of them outside that fit, it misses the free energy's thermal part by 12% on average (about 13-fold in a rate at 280 °C), and by far more with bulky ligands, so it's shifted to match a like calculated state where there is one. For a bulky precursor that is bonded or reacting on an insulator's layer, that shift instead comes from fits of ours to how tightly its structure is held, made on about 4,000 calculated states. With each face left out in turn, they miss those states' thermal part by 5% on average (about threefold in a rate at 250 °C). They're less sure in the most crowded states, and at a top that is no saddle. On a conductor's layer the same fits are used, and are less sure, since they were made on insulators. They're corrected there by half of their mean miss on the clean face, for that precursor or else for others. Every site is taken to cover 0.2 nm², to match the calculated one, to ignore its neighbours and to trap each molecule that strikes it while it's empty. Desorption follows from that by detailed balance. “At once” marks a constant over kT/h, about 10¹³ s⁻¹, where this theory fails and no spread is given. A reaction's rate is how fast an unreacted site is converted for good, if that were its only reaction. A product can fall back until its by-product leaves, or until a further step uses it up, which is assumed to take a second. Only the time that a site spends unreacted is counted, so a rate can exceed that step's. A layer's group that leaves as a molecule counts as lost only once it's in the gas. An H atom that splits off an arriving molecule on a metal is assumed not to return. The rate includes the wait for a molecule, so it can't exceed the collisions, and methods that all reach that limit may still differ on the barrier. Tunnelling, other conformers and a weakly bound molecule's free gliding are left out, so the spread isn't the whole error. These are single steps on an ideal face, and not rates of growth.", "celsius": [150, 250, 350], "pressures_Pa": {"precursor": 10, "inhibitor": 100, "co-reactant": 100}}, "surfaces": {"Mo(110)": {"is": "bare Mo(110)", "work_function_eV": {"r²SCAN+rVV10": 4.74}}, "Si₃N₄": {"is": "amorphous Si₃N₄ with 4.3 NH₂ and 4.3 NH per nm²", "note": "This is one patch of 1.2 nm² of one glass, whose sites differ from each other and from other patches'. Its top has tetrahedra that share an edge, which may be unusually reactive.", "slab's_band_edges_from_the_vacuum_eV": {"r²SCAN+rVV10": {"highest_filled": -4.53, "lowest_empty": -0.76}, "HSE06-D3(BJ)": {"highest_filled": -5.15, "lowest_empty": -0.75}}}}, "precursor_on_the_clean_surfaces": {"Mo(110)": {"cell": "1.12 nm², 64 atoms before the gas, 3×3 k-points and 540 eV", "doubts": ["Some of these results are doubtful; see the notes after them."], "whole_molecule": {"held_by": "9 bonds between its C and the face's Mo, 4 bonds between its Mo and the face's Mo and 5 bonds between its O and the face's Mo", "shortest_distances_Å": {"its C to the face's Mo": 2.02, "its Mo to the face's Mo": 2.69, "its O to the face's Mo": 2.12}, "its_most_stretched_bond": "Mo–C, by 22%", "bader_charge_of_the_bound_molecule_e": -3.18, "binding_energy_eV": {"r²SCAN+rVV10": -5.35, "rev-vdW-DF2": -4.77, "optB88-vdW": -4.51, "spread": "0.84 eV (16%)"}, "vibrations": "calculated", "desorption": {"log10_prefactor_per_second_at_250_C": 20.0, "log10_rate_constant_per_second": {"r²SCAN+rVV10": [-44.3, -32.0, -23.7], "rev-vdW-DF2": [-37.4, -26.4, -19.0], "optB88-vdW": [-23.9, -16.9]}}}, "fastest_reaction_by_r²SCAN+rVV10_at_250_C": {"equation": "Mo(CO)₆ → Mo(CO)₅* + CO*", "doubts": ["Some of these results are doubtful; see the notes after them."], "sort": "scission of its Mo–CO bond", "lengths_at_its_top_Å": {"Mo–C, parting": 2.7}, "bader_charge_of_the_gas's_atoms_at_its_end_e": -3.06, "reaction_energy_eV": {"r²SCAN+rVV10": -5.92, "rev-vdW-DF2": -5.3, "optB88-vdW": -5.03, "spread": "0.89 eV (15%)"}, "vibrations": "calculated", "log10_prefactor_per_second_at_250_C": 12.5, "notes_on_the_results": {"doubts": ["One of its bonds parts where no saddle was located, so its saddle is that of another stage.", "Its reaction energy is that of a lower form of the product, to which no way was calculated."]}}, "notes_on_the_results": {"doubts": ["The bound molecule has a bond far longer than in the gas (Mo–C, by 22%), so it's only loosely called whole."]}}, "Si₃N₄": {"whole_molecule": {"held_by": "1 hydrogen bond between its O and the face's H", "shortest_distances_Å": {"its O to the face's H": 2.25}, "bader_charge_of_the_bound_molecule_e": -0.04, "binding_energy_eV": {"r²SCAN+rVV10": -0.55, "rev-vdW-DF2": -0.41, "optB88-vdW": -0.62, "HSE06-D3(BJ)": -0.67, "ωB97M-V": -0.6, "spread": "0.26 eV (47%)"}, "vibrations": "calculated", "desorption": {"log10_prefactor_per_second_at_250_C": 16.8, "log10_rate_constant_per_second": {"r²SCAN+rVV10": [11.6, 12.6, "at once"], "rev-vdW-DF2": ["at once", "at once", "at once"], "optB88-vdW": [10.7, 11.9, 12.7], "HSE06-D3(BJ)": [10.1, 11.4, 12.3], "ωB97M-V": [10.9, 12.1, 12.8]}}}, "fastest_reaction_by_r²SCAN+rVV10_at_250_C": {"equation": "Mo(CO)₆ → Mo(CO)₅* + CO", "sort": "loss of its CO to the gas", "lengths_at_its_top_Å": {"Mo–C, parting": 2.66, "Mo–N, forming": 2.89}, "reaction_energy_with_the_by_product_in_the_gas_eV": {"r²SCAN+rVV10": -0.04, "rev-vdW-DF2": 0.04, "optB88-vdW": -0.15, "HSE06-D3(BJ)": -0.2, "ωB97M-V": -0.19, "spread": "0.24 eV"}, "desorption_barrier_of_the_by_product_eV": {"r²SCAN+rVV10": 0.32, "rev-vdW-DF2": 0.29, "optB88-vdW": 0.37, "HSE06-D3(BJ)": 0.35, "ωB97M-V": 0.32, "spread": "0.08 eV (25%)"}, "vibrations": "calculated", "log10_prefactor_per_second_at_250_C": 12.6}, "other_reactions": [{"equation": "Mo(CO)₆ → MoC₆O₆(NH₂)*, with what it took from the face in brackets", "doubts": ["Some of these results are doubtful; see the notes after them."], "r²SCAN+rVV10": {"reaction_energy_eV": -0.6}, "notes_on_the_results": {"doubts": ["Its reaction energy is that of a lower form of the product, to which no way was calculated."]}}]}}, "inhibitor_on_the_clean_surfaces": {"Mo(110)": {"cell": "1.12 nm², 64 atoms before the gas, 3×3 k-points and 540 eV", "whole_molecule": {"held_by": "2 bonds between its Si and the face's Mo and 4 bonds between its O and the face's Mo", "shortest_distances_Å": {"its Si to the face's Mo": 2.63, "its O to the face's Mo": 2.21}, "its_most_stretched_bond": "Si–O, by 18%", "bader_charge_of_the_bound_molecule_e": -0.87, "binding_energy_eV": {"r²SCAN+rVV10": -2.02, "rev-vdW-DF2": -1.74, "optB88-vdW": -1.74, "spread": "0.28 eV (14%)"}, "vibrations": "calculated", "desorption": {"log10_prefactor_per_second_at_250_C": 20.6, "log10_rate_constant_per_second": {"r²SCAN+rVV10": [-2.8, 1.7, 4.7], "rev-vdW-DF2": [0.4, 4.3, 6.9], "optB88-vdW": [0.4, 4.3, 6.9], "spread": [3.2, 2.6, 2.2]}}}, "fastest_reaction_by_r²SCAN+rVV10_at_250_C": {"equation": "Si(nBu)(OH)₃ → C₄H₁₁O₃Si* + H*, by O–H scission", "doubts": ["Some of these results are doubtful; see the notes after them."], "sort": "scission of its O–H bond", "lengths_at_its_top_Å": {"O–H, parting": 1.16}, "bader_charge_of_the_gas's_atoms_at_its_end_e": -1.28, "reaction_energy_eV": {"r²SCAN+rVV10": -3.56, "rev-vdW-DF2": -3.15, "optB88-vdW": -3.26, "spread": "0.41 eV (12%)"}, "vibrations": "calculated and estimated", "log10_prefactor_per_second_at_250_C": 14.1, "notes_on_the_results": {"doubts": ["Its reaction energy is that of a lower form of the product, to which no way was calculated."]}}, "other_reactions": [{"equation": "Si(nBu)(OH)₃ → Si(nBu)(OH)₂* + OH*", "doubts": ["Some of these results are doubtful; see the notes after them."], "r²SCAN+rVV10": {"reaction_energy_eV": -2.58}, "notes_on_the_results": {"doubts": ["Its reaction energy is that of a lower form of the product, to which no way was calculated."]}}]}, "Si₃N₄": {"whole_molecule": {"held_by": "2 hydrogen bonds between its H and the face's N and 1 hydrogen bond between its O and the face's H", "shortest_distances_Å": {"its H to the face's N": 1.81, "its O to the face's H": 2.09}, "its_most_stretched_bond": "O–H, by 4%", "bader_charge_of_the_bound_molecule_e": -0.1, "binding_energy_eV": {"r²SCAN+rVV10": -1.44, "rev-vdW-DF2": -1.32, "optB88-vdW": -1.54, "HSE06-D3(BJ)": -1.54, "ωB97M-V": -1.42, "spread": "0.22 eV (15%)"}, "vibrations": "calculated", "desorption": {"log10_prefactor_per_second_at_250_C": 20.2, "log10_rate_constant_per_second": {"r²SCAN+rVV10": [4.1, 7.2, 9.3], "rev-vdW-DF2": [5.7, 8.4, 10.3], "optB88-vdW": [3.0, 6.3, 8.5], "HSE06-D3(BJ)": [3.0, 6.3, 8.5], "ωB97M-V": [7.5, 9.5]}}}, "fastest_reaction_by_r²SCAN+rVV10_at_250_C": {"equation": "Si(nBu)(OH)₃ → C₄H₁₁O₃Si* + H*, by O–H scission, opening one of the face's Si–N bonds", "doubts": ["Some of these results are doubtful; see the notes after them."], "sort": "scission of its O–H bond", "lengths_at_its_top_Å": {"O–H, parting": 2.13, "N–Si, parting": 1.9, "H–N, forming": 1.02, "O–Si, forming": 2.43}, "bader_charge_of_the_gas's_atoms_at_its_end_e": -0.56, "reaction_energy_eV": {"r²SCAN+rVV10": -2.11, "rev-vdW-DF2": -1.93, "optB88-vdW": -2.19, "HSE06-D3(BJ)": -2.11, "ωB97M-V": -2.06, "spread": "0.26 eV (12%)"}, "vibrations": "calculated", "log10_prefactor_per_second_at_250_C": 12.3, "notes_on_the_results": {"doubts": ["On its path the molecule comes near its periodic image, so the values include that contact.", "Its reaction energy is that of a lower form of the product, to which no way was calculated."]}}, "other_reactions": [{"equation": "NH₂* + Si(nBu)(OH)₃ → C₄H₁₁O₃Si* + NH₃"}, {"equation": "N–H* + Si(nBu)(OH)₃ → N–Si(nBu)(OH)₂* + H₂O"}]}}, "inhibitor_layers": {"Si₃N₄": {"form": "a layer of SiC₄H₁₁O₃ from Si(nBu)(OH)₃, held by O–Si bonds, in place of some of the face's NH₂ (Si(nBu)(OH)₃ + NH₂* → SiC₄H₁₁O₃* + NH₃)", "molecules_in_the_cell": 4, "molecules_per_nm2": 3.4, "height_Å": 6.3, "bonds_to_the_face": {"O–Si": {"for_each_molecule": 1.0, "mean_Å": 1.63}}, "hydrogen_bonds": {"the face's N–H to its O": {"for_each_molecule": 0.8, "mean_Å": 2.15}, "its O–H to the face's N": {"for_each_molecule": 0.8, "mean_Å": 1.95}}, "share_of_the_face_hidden_from_above": 0.95, "widest_opening_from_above_Å": 1.1, "widest_opening_with_one_missing_Å": 4.2, "face's_protons_left_in_the_cell": {"N–H": 7}, "energy_of_adding_the_first_eV": {"r²SCAN+rVV10": -1.64, "rev-vdW-DF2": -1.54, "optB88-vdW": -1.74, "HSE06-D3(BJ)": -1.75, "ωB97M-V": -1.65, "spread": "0.21 eV (13%)"}, "loss_by_heat": {"equation": "C₄H₁₁O₃Si* + H* → C₄H₁₀ + H₂O₃Si*", "reaction_energy_with_the_by_product_in_the_gas_eV": {"r²SCAN+rVV10": 0.07, "rev-vdW-DF2": 0.13, "optB88-vdW": 0.28, "HSE06-D3(BJ)": 0.12, "ωB97M-V": 0.04, "spread": "0.24 eV"}, "vibrations": "calculated"}, "loss_by_H₂": {"equation": "C₄H₁₁O₃Si* + H₂ → Si(nBu)(OH)₃ + H*", "reaction_energy_with_the_by_product_in_the_gas_eV": {"r²SCAN+rVV10": 2.5, "rev-vdW-DF2": 2.35, "optB88-vdW": 2.67, "HSE06-D3(BJ)": 2.47, "ωB97M-V": 2.47, "spread": "0.32 eV (13%)"}, "vibrations": "calculated"}}}, "precursor_on_a_full_layer": {"Mo(110)": {"cell": "1.54 nm², with 240 atoms in the slab and its layer, 2×2 k-points and a cutoff of 540 eV", "whole_molecule": {"held_by": "no bond or hydrogen bond, going by distances", "shortest_distances_Å": {"its O to an inhibitor's H": 2.47}, "height_of_its_Mo_above_the_undisturbed_layer's_highest_heavy_atom_Å": 2.9, "bader_charge_of_the_bound_molecule_e": -0.06, "binding_energy_eV": {"r²SCAN+rVV10": -0.39, "rev-vdW-DF2": -0.33, "optB88-vdW": -0.54, "spread": "0.21 eV (54%)"}, "vibrations": "estimated", "desorption": {"log10_rate_constant_per_second": {"r²SCAN+rVV10": ["at once", "at once", "at once"], "rev-vdW-DF2": ["at once", "at once", "at once"], "optB88-vdW": [11.3, 12.3, 13.0]}}}, "notes_on_the_results": {"doubts": ["The search met a form of the layer that lies 0.82 eV below the one that it was given, and its energies count from that."]}}, "Si₃N₄": {"doubts": ["Some of these results are doubtful; see the notes after them."], "whole_molecule": {"held_by": "hydrogen bonding of its O to an inhibitor's H", "shortest_distances_Å": {"its O to an inhibitor's H": 2.05}, "bader_charge_of_the_bound_molecule_e": -0.02, "binding_energy_eV": {"r²SCAN+rVV10": -0.49, "rev-vdW-DF2": -0.42, "optB88-vdW": -0.69, "HSE06-D3(BJ)": -0.53, "ωB97M-V": -0.56, "spread": "0.27 eV (55%)"}, "vibrations": "estimated", "desorption": {"log10_prefactor_per_second_at_250_C": 16.4, "log10_rate_constant_per_second": {"r²SCAN+rVV10": [12.0, 12.8, "at once"], "rev-vdW-DF2": [12.7, "at once", "at once"], "optB88-vdW": [9.5, 10.8, 11.7], "HSE06-D3(BJ)": [11.4, 12.4, 13.0], "ωB97M-V": [11.1, 12.1, 12.8], "spread": [3.2, null, null]}}}, "notes_on_the_results": {"doubts": ["D3's coefficients for Mo switch near these structures, by a step of about 0.13 eV for each such atom, so HSE06-D3(BJ)'s values are less sure."]}}}, "precursor_on_a_layer_with_one_molecule_missing": {"Mo(110)": {"cell": "1.54 nm², with 221 atoms in the slab and its layer, 2×2 k-points and a cutoff of 540 eV", "whole_molecule": {"held_by": "no bond or hydrogen bond, going by distances", "shortest_distances_Å": {"its O to an inhibitor's H": 2.51}, "bader_charge_of_the_bound_molecule_e": -0.06, "binding_energy_eV": {"r²SCAN+rVV10": -0.57, "rev-vdW-DF2": -0.46, "optB88-vdW": -0.74, "spread": "0.28 eV (49%)"}, "vibrations": "estimated", "desorption": {"log10_prefactor_per_second_at_250_C": 16.4, "log10_rate_constant_per_second": {"r²SCAN+rVV10": [11.0, 12.0, 12.7], "rev-vdW-DF2": [12.3, "at once", "at once"], "optB88-vdW": [8.9, 10.4, 11.3], "spread": [3.4, null, null]}}}, "notes_on_the_results": {"doubts": ["The search took the layer to a still lower form. Relaxed alone in r²SCAN+rVV10, it lies 0.06 eV lower for the bound precursor, and that energy counts from it. No barrier to the layer's change was calculated."]}}, "Si₃N₄": {"whole_molecule": {"held_by": "no bond or hydrogen bond, going by distances", "shortest_distances_Å": {"its O to an inhibitor's H": 2.31}, "height_of_its_Mo_above_the_undisturbed_layer's_highest_heavy_atom_Å": -1.7, "bader_charge_of_the_bound_molecule_e": -0.05, "binding_energy_eV": {"r²SCAN+rVV10": -0.82, "rev-vdW-DF2": -0.74, "optB88-vdW": -1.11, "HSE06-D3(BJ)": -0.87, "ωB97M-V": -0.88, "spread": "0.37 eV (45%)"}, "vibrations": "estimated", "desorption": {"log10_prefactor_per_second_at_250_C": 16.4, "log10_rate_constant_per_second": {"r²SCAN+rVV10": [8.0, 9.6, 10.7], "rev-vdW-DF2": [8.9, 10.4, 11.3], "optB88-vdW": [6.8, 8.4], "HSE06-D3(BJ)": [7.4, 9.2, 10.3], "ωB97M-V": [7.2, 9.0, 10.2]}}}, "fastest_reaction_by_r²SCAN+rVV10_at_250_C": {"equation": "[C₄H₁₁O₃Si]* + Mo(CO)₆ → [C₄H₁₁O₃Si]Mo(CO)₅* + CO, where the inhibitor's group is in square brackets", "doubts": ["Some of these results are doubtful; see the notes after them."], "sort": "an attack at a lone pair of the inhibitor's O", "lengths_at_its_top_Å": {"Mo–C, parting": 2.71, "Mo–O, forming": 2.73}, "reaction_energy_with_the_by_product_in_the_gas_eV": {"r²SCAN+rVV10": 0.33, "rev-vdW-DF2": 0.43, "optB88-vdW": 0.12, "HSE06-D3(BJ)": 0.31, "ωB97M-V": 0.18, "spread": "0.31 eV (94%)"}, "desorption_barrier_of_the_by_product_eV": {"r²SCAN+rVV10": 0.23, "rev-vdW-DF2": 0.18, "optB88-vdW": 0.29, "HSE06-D3(BJ)": 0.21, "ωB97M-V": 0.23, "spread": "0.11 eV (48%)"}, "vibrations": "calculated and estimated", "log10_prefactor_per_second_at_250_C": 11.6, "notes_on_the_results": {"doubts": ["Its saddle wasn't followed down to the reactants and the products.", "The search met a form of the layer that lies 0.21 eV below the one that it was given, and its energies count from that."]}}, "other_reactions": [{"equation": "Mo(CO)₆ → MoC₆O₆(NH₂)*, with what it took from the face in brackets", "r²SCAN+rVV10": {"reaction_energy_eV": 0.25}, "notes_on_the_results": {"doubts": ["At 250 °C its product mostly falls back.", "The search met a form of the layer that lies 0.21 eV below the one that it was given, and its energies count from that."]}}], "notes_on_the_results": {"doubts": ["The search met a form of the layer that lies 0.21 eV below the one that it was given, and its energies count from that."]}}}, "comparison": {"about": "These are calculated steps on ideal slabs, and no forecast of whether or where a film grows, even where the methods agree. A rule that we built on such steps called 22 of 50 published cases of selective deposition rightly (44%), where always saying “no selectivity” gets 25. What follows comes from the same states as the rates above. The precursor's uptake is how often an empty site gains it for at least a second. Where the bound molecule stays that long, every collision is assumed to count, less any that a calculated saddle before that state turns back. Otherwise it's the collisions times the chance of its likeliest reaction that leaves its central atom there. It has a range where a product can fall back or carry that atom off, or where the whole molecule, if it ignored its neighbours, would fill most sites but leaves within a second, as the further step that uses that state up takes a second or no time. Where r²SCAN+rVV10 has a by-product leave within that second, its calculated exit is the further step, and gives no range. By our own criterion the inhibitor stays where a lone molecule takes the layer's form within 100 s at 100 Pa, and then can't return to the gas within a second. A form that loses an H to a metal, or an acidic one to a bare metallic nitride's N or a metal's adsorbed O (whose hop to the metal is assumed), stays instead unless it's over 0.2 eV uphill in free energy, with that H adsorbed or gone as H₂ at 0.1 Pa, and always where we lack the H's energy. The layer is then taken to be complete, unless heat removes one of its molecules, or takes one over the top of a scission on a metal (other than a β hydrogen's), within a second, which may only thin it, and the precursor then has no rate. Nor has it where a form that wouldn't last crosses such a top, or loses one of two fragments other than H, sooner than it returns to the gas. Otherwise, where no form stays the surface is taken to be clean, though a few molecules may still break there, and where only another form does, whose layer wasn't calculated, the precursor has no rate. A layer is full by our own cut-off on what a further molecule gains, and a missing molecule's site is as it was before the inhibitor came. Further bonds, cross-links and reactions of a molecule's leftover ligands are left out, and only a few sorts of loss were searched. A form that has given off a by-product is assumed not to return, though on a hydroxylated oxide it might, by taking a neighbouring OH's proton.", "the_inhibitor's_fate": {"Mo(110)": {"r²SCAN+rVV10": ["stays", "stays", "stays"], "rev-vdW-DF2": ["stays", "stays", "stays"], "optB88-vdW": ["stays", "stays", "stays"]}, "Si₃N₄": {"r²SCAN+rVV10": ["stays", "stays", "stays"], "rev-vdW-DF2": ["stays", "stays", "stays"], "optB88-vdW": ["stays", "stays", "stays"], "HSE06-D3(BJ)": ["stays", "stays", "stays"], "ωB97M-V": ["stays", "stays", "stays"]}}, "log10_of_the_precursor's_uptake_on_Mo(110)_over_that_on_Si₃N₄": {"without the inhibitor": {"r²SCAN+rVV10": [11.8, 10.3, 9.3], "rev-vdW-DF2": [13.2, 11.5, 10.3], "optB88-vdW": [10.4, 9.2, 8.4], "spread": [2.8, 2.3, 1.9]}}, "at_250_C": {"the inhibitor": "By r²SCAN+rVV10, on Mo(110) the inhibitor stays, and on Si₃N₄ it stays. On Mo(110) each of its molecules keeps a reactive group on its Si, whose further reactions are left out. On Si₃N₄ one more molecule would still lower the free energy, by about 0.7 eV, so a real layer may be denser, and may block better. On Si₃N₄ each of its molecules keeps a reactive group on its Si, whose further reactions are left out. The film's own surface is like Mo(110), so in this model further doses of the inhibitor would fare on the film as they do there.", "without the inhibitor": "By r²SCAN+rVV10, on Mo(110) the precursor binds by 5.4 eV and stays, and is assumed to be taken up at every collision, which is an upper limit, as any barrier on its way in is left out. On Mo(110) its bound state already has a bond far longer than in the gas, and so is partly reacted. On Si₃N₄ the precursor is taken up by reacting (Mo(CO)₆ → Mo(CO)₅* + CO), at about 10^-6 s⁻¹. Its calculated uptake is at least tenfold faster on Mo(110) by all 3 methods."}}, "run_times": {"about": "Measured hours of all the calculations that this pair draws on, most of which other records share. A card is a GPU.", "programs": ["dft", "dft", "PET-MAD-S 1.6.0", "dft-python", "simple-dftd3 1.7"], "r²SCAN+rVV10": {"core_hours": 2968.55}, "rev-vdW-DF2": {"core_hours": 307.47}, "optB88-vdW": {"core_hours": 249.33}, "HSE06-D3(BJ)": {"core_hours": 53.63, "card_hours": 0.07}, "ωB97M-V": {"core_hours": 269.56, "card_hours": 0.09}, "searches, and other runs": {"core_hours": 1310.72, "card_hours": 0.3}}}